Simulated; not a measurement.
{"formula": "Y2CoIr4Si3", "space_group": "P-4m2", "property": "magnetic moments under pressure", "method": {"name": "r²SCAN, from cells of slightly less and more volume with the shape and atoms relaxed, at 0 K", "program": "dft", "known_error": "In our tests of r²SCAN on three strongly magnetic metals, the net moment's fall with pressure was within 12% of the measured one in two of them, but three times too small in YFe₂, and in 29 crystals whose d ln m/d ln V was 1 or more, another meta-GGA found no magnetic order in half, and typically differed by a factor of two in the rest."}, "notes": ["The values leave out spin–orbit coupling.", "The remaining notes are on the crystal's structure and ground state.", "r²SCAN puts the magnetic metals Cr, Fe and Co too low in energy beside many of their compounds, so one that has been made can seem unstable, most of all where that element is among its competing phases.", "r²SCAN can give a metal moments that are too large, or that the real one lacks, and can choose the wrong order."], "caution": "The crystal's structure or ground state is in some doubt; see the notes after the results.", "values": {"log_moment_slope_with_log_volume": 0.69, "hydrostatic_bulk_modulus_GPa": 191}, "structure": {"cell": {"a": 4.088, "c": 9.892}, "sites": [["Y", "2g", 0, 0.5, 0.2478], ["Co", "1a", 0, 0, 0], ["Ir", "1c", 0.5, 0.5, 0.5], ["Ir", "1d", 0, 0, 0.5], ["Ir", "2g", 0, 0.5, 0.8681], ["Si", "1b", 0.5, 0.5, 0], ["Si", "2g", 0, 0.5, 0.6299]], "relaxed_in": "r²SCAN", "starting_structure": "a calculated one from the Alexandria database"}, "ground_state": {"method": "r²SCAN", "program": "dft", "energy_above_hull_meV_per_atom": 26, "magnetic_order": "ferromagnetic", "kind_of_order_is_decided_in_this_method": false}, "notes_on_the_results": {"notes": ["With 2% less and more volume (steps of 0.02 in ln V), and the shape and atoms relaxed, in the same magnetic order, the pressure changes by +3.98 and −3.64 GPa, which is a bulk modulus of 191 GPa. Each 1% of volume changes a by 0.33% and c by 0.33%.", "The integral of the spin density's size, which is 0.29 μB per atom, changes by −1.43% when squeezed and by +1.33% when stretched, so d ln m/d ln V is 0.69. The net moment changes by −0.038 and +0.033 μB per formula unit.", "The remaining notes are on the crystal's structure and ground state.", "The magnetic order is undecided, since the lowest states are too close to rank with confidence."]}, "run_times": {"this_property": ["r²SCAN relaxation in a fixed cell, 5 runs (10 atoms, 576 k-points, spin-polarised): from 24 s (1 step) to 40 s (4 steps) on 16 vCPUs (AMD EPYC), summing to 2.7 min."]}}